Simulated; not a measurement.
{"material": "amorphous Hf₀.₅Ti₀.₅O₁.₂₂N₀.₅₂ on Si", "family": "amorphous insulators on silicon, germanium and other cubic channels", "design": {"channel": "Si", "host": "Hf", "guest": "Ti", "share": 0.5, "nitrogen": 0.3}, "what": "one periodic stack of amorphous Hf₀.₅Ti₀.₅O₁.₂₂N₀.₅₂ and Si(001), with two interfaces", "formula": "Hf21Ti21N26O61Si88", "method": "A stack is periodic, with two abrupt interfaces on Si(001), and has no native oxide, interlayer, hydrogen or fixed charge. The insulator has just enough extra anions to take the electrons of the faces' cut bonds. The insulator was melted and quenched between the faces by the learned potential PET-MAD, with every mass set to 25 u, under restraints that keep the channel whole, its back bonds free of anions, the anions apart and the film unpolarised. Then r²SCAN relaxed it for up to about eight steps at one k-point, with the channel's inner planes held, and lined up the two sides by the potentials at their atoms. The insulator's edges are medians over 6 cells of the glass alone, which PET-MAD quenched and r²SCAN relaxed. They are from PBE0 with 1/ε∞ of exact exchange, in one snapshot of PET-MAD's zero-point and 300 K vibrations. The channel's edges are HSE06's at r²SCAN's lattice, with the valence edge raised as spin–orbit coupling raises r²SCAN's. The code is our DFT code, but for the channel's lattice and spin–orbit shift and the glass's ε∞, which are VASP's.", "check_against_measurements": {"summary": "This method failed its check, against internal photoemission from one group on 12 channels and photoemission from seven groups on silicon. Between channels, a change in the insulator's conduction edge over the channel's valence edge was 0.68 eV off (root mean square), where 0.5 was allowed and predicting no change gives 0.70. A change of insulator was 0.69 eV off for electrons, against 0.64, and 0.87 for holes, against 0.92. Without silica, both were about twice as far off as predicting no change. Against internal photoemission, the conduction edges of insulators other than silica lay 0.5 eV too low on silicon, on average, and 0.5 eV too high on germanium. Barriers for holes were 0.7 eV too high on average, and Al₂O₃'s and HfO₂'s on silicon 0.9 to 2.3 eV too high. Nine of the alloy channels weren't compared, SiGe among them. The channel's gap, which the barrier for electrons subtracts, is unchecked, as are the density, the permittivity and the bonds.", "properties": {}}, "caveats": ["The potential feels no long-range field, and it sets where the ions near the interface end up, and so the interface's dipole. Melting eight pairs again in r²SCAN moved their mean barriers by up to 0.7 eV, and the standard errors leave that out.", "A stack has a gap if r²SCAN gives it over 0.3 eV at its one k-point. The others are averaged in, and the mean is unsound if they are the majority.", "By our own rule, a cell is partly crystallised if its cations' strongest Bragg peak is over half a perfect crystal's. Glassy ones have 0.15 to 0.4 of it, and some lie between.", "The hybrid's gaps of these glasses can miss those of real films by about 2 eV either way. Silica's is 9.9 eV against a measured 8.9 (Afanas'ev and Stesmans, 2000)."], "against_photoemission": "This very pair wasn't compared. In the check's Al₂Hf₂O₇ on Si, the insulator's conduction edge over the channel's valence edge is 0.76 eV below one group's measured value, and the barrier for holes is 1.77 eV above one group's measured value. In the check's HfO₂ on Si, the insulator's conduction edge over the channel's valence edge is 0.65 eV below the median of 3 series of measurements (whose values span 0.1 eV), and the barrier for holes is 1.12 eV above the median of 6 series of measurements (whose values span 0.6 eV). In the check's Hf₀.₇Si₀.₃O₂ on Si, the insulator's conduction edge over the channel's valence edge is 0.37 eV below the median of 2 series of measurements (whose values span 0.5 eV), and the barrier for holes is 1.20 eV above the median of 2 series of measurements (whose values span 0.6 eV). In the check's Hf₀.₉Si₀.₁O₂ on Si, the insulator's conduction edge over the channel's valence edge is 0.25 eV below one group's measured value, and the barrier for holes is 0.63 eV above one group's measured value. In the check's TiO₂ on Si, the barrier for holes is 1.13 eV above one group's measured value. Nitrogen moves the valence edge, and this design may miss by another amount.", "this_stack": {"electron_barrier_ev": 0.155, "hole_barrier_ev": 2.175, "r2scan_gap_at_one_k_point_ev": 0.446}, "mean_of_all_stacks": {"electron_barrier_ev": null, "hole_barrier_ev": null, "percent_with_a_gap": 40.0}, "partly_crystallised": false, "strongest_bragg_peak_of_the_cations": 0.344, "mean_atom_of_the_channel_faces": {"bonds_to_insulator_anions": 2.0, "bonds_to_insulator_cations": 0.062, "bonds_along_the_face": 0.0, "share_with_under_four_bonds": 0.0}, "largest_force_left_ev_angstrom": 0.131, "quench_ps": 13.8, "structure_from_learned_potential": {"lattice_angstrom": [[10.88, 0.0, 0.0], [0.0, 10.88, 0.0], [0.0, 0.0, 29.026]], "sites_fractional": [["Si", 0.9872, 0.9747, 0.477], ["Si", 0.2881, 0.2728, 0.4735], ["Si", 0.0444, 0.5182, 0.4843], ["Si", 0.2347, 0.7397, 0.4657], ["Si", 0.5207, 0.9991, 0.463], ["Si", 0.7332, 0.2278, 0.4629], ["Si", 0.4921, 0.4807, 0.4634], ["Si", 0.7794, 0.7636, 0.481], ["Si", 0.1327, 0.3741, 0.4295], ["Si", 0.3733, 0.119, 0.4235], ["Si", 0.1184, 0.8751, 0.422], ["Si", 0.375, 0.624, 0.4209], ["Si", 0.6299, 0.3725, 0.4176], ["Si", 0.8849, 0.1169, 0.4244], ["Si", 0.6387, 0.8571, 0.4235], ["Si", 0.8824, 0.6151, 0.4335], ["Si", 0.004, 0.2517, 0.3787], ["Si", 0.2459, 0.999, 0.3759], ["Si", 0.9942, 0.7441, 0.3779], ["Si", 0.2477, 0.4978, 0.376], ["Si", 0.4975, 0.2456, 0.3745], ["Si", 0.7533, 0.9969, 0.3764], ["Si", 0.502, 0.7485, 0.3754], ["Si", 0.7578, 0.5048, 0.3773], ["Si", 0.125, 0.125, 0.328], ["Si", 0.375, 0.375, 0.328], ["Si", 0.125, 0.625, 0.328], ["Si", 0.375, 0.875, 0.328], ["Si", 0.625, 0.125, 0.328], ["Si", 0.875, 0.375, 0.328], ["Si", 0.625, 0.625, 0.328], ["Si", 0.875, 0.875, 0.328], ["Si", 0.0, 0.0, 0.2811], ["Si", 0.25, 0.25, 0.2811], ["Si", 0.0, 0.5, 0.2811], ["Si", 0.25, 0.75, 0.2811], ["Si", 0.5, 0.0, 0.2811], ["Si", 0.75, 0.25, 0.2811], ["Si", 0.5, 0.5, 0.2811], ["Si", 0.75, 0.75, 0.2811], ["Si", 0.125, 0.375, 0.2343], ["Si", 0.375, 0.125, 0.2343], ["Si", 0.125, 0.875, 0.2343], ["Si", 0.375, 0.625, 0.2343], ["Si", 0.625, 0.375, 0.2343], ["Si", 0.875, 0.125, 0.2343], ["Si", 0.625, 0.875, 0.2343], ["Si", 0.875, 0.625, 0.2343], ["Si", 0.0, 0.25, 0.1874], ["Si", 0.25, 0.0, 0.1874], ["Si", 0.0, 0.75, 0.1874], ["Si", 0.25, 0.5, 0.1874], ["Si", 0.5, 0.25, 0.1874], ["Si", 0.75, 0.0, 0.1874], ["Si", 0.5, 0.75, 0.1874], ["Si", 0.75, 0.5, 0.1874], ["Si", 0.125, 0.125, 0.1406], ["Si", 0.375, 0.375, 0.1406], ["Si", 0.125, 0.625, 0.1406], ["Si", 0.375, 0.875, 0.1406], ["Si", 0.625, 0.125, 0.1406], ["Si", 0.875, 0.375, 0.1406], ["Si", 0.625, 0.625, 0.1406], ["Si", 0.875, 0.875, 0.1406], ["Si", 0.9964, 0.0059, 0.0956], ["Si", 0.2481, 0.2466, 0.095], ["Si", 0.0006, 0.5021, 0.0915], ["Si", 0.2434, 0.7552, 0.0941], ["Si", 0.4971, 0.0067, 0.092], ["Si", 0.7412, 0.2556, 0.0952], ["Si", 0.4942, 0.507, 0.0927], ["Si", 0.7489, 0.7485, 0.0928], ["Si", 0.1166, 0.3559, 0.0475], ["Si", 0.3748, 0.1407, 0.0439], ["Si", 0.1167, 0.8829, 0.0487], ["Si", 0.3606, 0.6289, 0.0458], ["Si", 0.6178, 0.3789, 0.0471], ["Si", 0.8627, 0.1249, 0.0518], ["Si", 0.6175, 0.8714, 0.0471], ["Si", 0.8778, 0.6337, 0.0432], ["Si", 0.9618, 0.2561, 0.9999], ["Si", 0.2673, 0.9857, 0.005], ["Si", 0.971, 0.794, 0.9969], ["Si", 0.25, 0.4748, 0.0053], ["Si", 0.4709, 0.2939, 0.9951], ["Si", 0.7578, 0.985, 0.0051], ["Si", 0.473, 0.7742, 0.9991], ["Si", 0.769, 0.4791, 0.0036], ["N", 0.2671, 0.6742, 0.9147], ["O", 0.0449, 0.0298, 0.5249], ["O", 0.7099, 0.0649, 0.9599], ["N", 0.5906, 0.8588, 0.7083], ["O", 0.3065, 0.8225, 0.5029], ["Hf", 0.4456, 0.5241, 0.8223], ["Ti", 0.5827, 0.112, 0.9052], ["O", 0.3936, 0.3785, 0.4814], ["N", 0.8526, 0.206, 0.7967], ["Hf", 0.3367, 0.6077, 0.6397], ["N", 0.4329, 0.8693, 0.6381], ["N", 0.8697, 0.9021, 0.9761], ["O", 0.8912, 0.8927, 0.8207], ["Ti", 0.58, 0.2096, 0.6339], ["O", 0.5092, 0.6224, 0.6716], ["O", 0.3163, 0.3498, 0.8054], ["Hf", 0.95, 0.8195, 0.7557], ["N", 0.9035, 0.6567, 0.7937], ["N", 0.1535, 0.0344, 0.6613], ["O", 0.4326, 0.4993, 0.5948], ["O", 0.3351, 0.0152, 0.7153], ["N", 0.9351, 0.4632, 0.6546], ["O", 0.3623, 0.4512, 0.8806], ["Hf", 0.9588, 0.3321, 0.8382], ["O", 0.8287, 0.9582, 0.735], ["Ti", 0.4421, 0.2164, 0.7868], ["O", 0.0313, 0.8549, 0.6916], ["Hf", 0.572, 0.7967, 0.8718], ["O", 0.1449, 0.512, 0.9662], ["O", 0.2193, 0.7359, 0.6747], ["O", 0.9417, 0.9982, 0.6175], ["O", 0.8706, 0.3732, 0.9914], ["N", 0.6407, 0.0739, 0.6665], ["Ti", 0.1228, 0.1369, 0.9147], ["O", 0.7578, 0.0364, 0.5635], ["O", 0.7448, 0.7257, 0.8751], ["O", 0.7789, 0.2671, 0.5162], ["O", 0.6044, 0.1325, 0.7824], ["O", 0.9226, 0.5961, 0.8975], ["Hf", 0.52, 0.4512, 0.717], ["O", 0.7324, 0.4718, 0.7145], ["O", 0.3656, 0.8774, 0.9906], ["N", 0.3869, 0.4251, 0.9805], ["O", 0.8831, 0.6946, 0.7035], ["O", 0.9884, 0.2328, 0.5771], ["Ti", 0.3419, 0.1866, 0.5809], ["N", 0.5089, 0.9574, 0.5221], ["Hf", 0.1791, 0.8472, 0.9117], ["Hf", 0.0348, 0.6746, 0.6604], ["Hf", 0.1946, 0.4527, 0.7502], ["O", 0.7399, 0.728, 0.535], ["O", 0.4201, 0.2746, 0.729], ["Hf", 0.0606, 0.3867, 0.6073], ["N", 0.8838, 0.8729, 0.499], ["N", 0.0601, 0.076, 0.7494], ["Ti", 0.7256, 0.937, 0.6823], ["N", 0.6222, 0.121, 0.4751], ["Hf", 0.2547, 0.7549, 0.8131], ["O", 0.1519, 0.2951, 0.7187], ["Hf", 0.6841, 0.2743, 0.8262], ["Ti", 0.765, 0.4317, 0.6492], ["Ti", 0.2121, 0.8826, 0.7093], ["Hf", 0.2625, 0.1804, 0.6832], ["Ti", 0.2363, 0.3326, 0.8653], ["O", 0.2498, 0.2464, 0.9192], ["N", 0.0074, 0.401, 0.7773], ["Hf", 0.7525, 0.0207, 0.8001], ["N", 0.998, 0.7352, 0.5922], ["Ti", 0.5144, 0.7737, 0.7659], ["O", 0.0344, 0.9778, 0.8957], ["Hf", 0.1589, 0.0408, 0.8079], ["Ti", 0.5687, 0.7646, 0.6446], ["Ti", 0.9116, 0.7283, 0.8489], ["Ti", 0.9824, 0.2264, 0.7443], ["Hf", 0.3786, 0.8673, 0.5632], ["O", 0.7312, 0.8321, 0.6296], ["N", 0.442, 0.7257, 0.8306], ["O", 0.2561, 0.2377, 0.5261], ["O", 0.3334, 0.4915, 0.7012], ["Ti", 0.5677, 0.5672, 0.5687], ["O", 0.0844, 0.5763, 0.7208], ["O", 0.5254, 0.2178, 0.9523], ["O", 0.5661, 0.533, 0.5079], ["N", 0.1368, 0.644, 0.4962], ["O", 0.5226, 0.9586, 0.8996], ["O", 0.5648, 0.5658, 0.8798], ["Hf", 0.9009, 0.5304, 0.7382], ["N", 0.136, 0.8544, 0.7716], ["O", 0.6999, 0.5378, 0.6083], ["O", 0.3553, 0.8002, 0.7513], ["N", 0.2004, 0.2522, 0.6186], ["O", 0.7123, 0.5262, 0.9548], ["O", 0.6246, 0.8741, 0.8087], ["O", 0.21, 0.0083, 0.9527], ["O", 0.5876, 0.3582, 0.6642], ["O", 0.5179, 0.7264, 0.9476], ["O", 0.9212, 0.1876, 0.6884], ["O", 0.5213, 0.7252, 0.5813], ["Ti", 0.1224, 0.6481, 0.5622], ["O", 0.039, 0.4802, 0.5432], ["Hf", 0.8684, 0.038, 0.9195], ["O", 0.5239, 0.2216, 0.8593], ["Ti", 0.6074, 0.0845, 0.5364], ["N", 0.422, 0.1542, 0.6458], ["O", 0.2713, 0.7133, 0.5834], ["O", 0.1585, 0.5437, 0.6215], ["O", 0.2512, 0.9156, 0.8538], ["N", 0.7872, 0.3993, 0.8635], ["Ti", 0.9967, 0.0315, 0.681], ["Hf", 0.8525, 0.8514, 0.5707], ["Hf", 0.1039, 0.0787, 0.5886], ["O", 0.5255, 0.2078, 0.5698], ["O", 0.5565, 0.3854, 0.7897], ["O", 0.3245, 0.1063, 0.7992], ["N", 0.9802, 0.18, 0.9476], ["O", 0.1058, 0.44, 0.8741], ["N", 0.2851, 0.0293, 0.5767], ["N", 0.7388, 0.0942, 0.8697], ["Hf", 0.4178, 0.5652, 0.9298], ["O", 0.5322, 0.6033, 0.7623], ["N", 0.1061, 0.1961, 0.8508], ["Ti", 0.7525, 0.546, 0.8942], ["O", 0.2679, 0.5734, 0.799], ["Ti", 0.4739, 0.9966, 0.677], ["Ti", 0.1042, 0.5897, 0.9129], ["Ti", 0.83, 0.1921, 0.5683], ["O", 0.0542, 0.7486, 0.9527], ["O", 0.0894, 0.7337, 0.8608], ["O", 0.7576, 0.2764, 0.6142]]}, "structure_after_r2scan": {"lattice_angstrom": [[10.88, 0.0, 0.0], [0.0, 10.88, 0.0], [0.0, 0.0, 29.026]], "sites_fractional": [["Si", 0.9895, 0.9754, 0.4746], ["Si", 0.2865, 0.2726, 0.471], ["Si", 0.0471, 0.5251, 0.4805], ["Si", 0.2402, 0.7425, 0.4632], ["Si", 0.5207, 0.0016, 0.4605], ["Si", 0.7385, 0.2234, 0.4643], ["Si", 0.4925, 0.4789, 0.4616], ["Si", 0.7799, 0.7649, 0.4749], ["Si", 0.1332, 0.3758, 0.4281], ["Si", 0.3726, 0.1195, 0.4222], ["Si", 0.1219, 0.8768, 0.4207], ["Si", 0.3779, 0.6236, 0.4199], ["Si", 0.6358, 0.3717, 0.419], ["Si", 0.8892, 0.1188, 0.4239], ["Si", 0.637, 0.8589, 0.4214], ["Si", 0.8842, 0.6151, 0.431], ["Si", 0.005, 0.2533, 0.3775], ["Si", 0.2471, 0.0002, 0.3744], ["Si", 0.9964, 0.7458, 0.3768], ["Si", 0.2492, 0.4988, 0.3752], ["Si", 0.5002, 0.247, 0.3748], ["Si", 0.7544, 0.9991, 0.3758], ["Si", 0.5021, 0.7486, 0.3741], ["Si", 0.7581, 0.5042, 0.3763], ["Si", 0.125, 0.125, 0.328], ["Si", 0.375, 0.375, 0.328], ["Si", 0.125, 0.625, 0.328], ["Si", 0.375, 0.875, 0.328], ["Si", 0.625, 0.125, 0.328], ["Si", 0.875, 0.375, 0.328], ["Si", 0.625, 0.625, 0.328], ["Si", 0.875, 0.875, 0.328], ["Si", 0.0, 0.0, 0.2811], ["Si", 0.25, 0.25, 0.2811], ["Si", 0.0, 0.5, 0.2811], ["Si", 0.25, 0.75, 0.2811], ["Si", 0.5, 0.0, 0.2811], ["Si", 0.75, 0.25, 0.2811], ["Si", 0.5, 0.5, 0.2811], ["Si", 0.75, 0.75, 0.2811], ["Si", 0.125, 0.375, 0.2343], ["Si", 0.375, 0.125, 0.2343], ["Si", 0.125, 0.875, 0.2343], ["Si", 0.375, 0.625, 0.2343], ["Si", 0.625, 0.375, 0.2343], ["Si", 0.875, 0.125, 0.2343], ["Si", 0.625, 0.875, 0.2343], ["Si", 0.875, 0.625, 0.2343], ["Si", 0.0, 0.25, 0.1874], ["Si", 0.25, 0.0, 0.1874], ["Si", 0.0, 0.75, 0.1874], ["Si", 0.25, 0.5, 0.1874], ["Si", 0.5, 0.25, 0.1874], ["Si", 0.75, 0.0, 0.1874], ["Si", 0.5, 0.75, 0.1874], ["Si", 0.75, 0.5, 0.1874], ["Si", 0.125, 0.125, 0.1406], ["Si", 0.375, 0.375, 0.1406], ["Si", 0.125, 0.625, 0.1406], ["Si", 0.375, 0.875, 0.1406], ["Si", 0.625, 0.125, 0.1406], ["Si", 0.875, 0.375, 0.1406], ["Si", 0.625, 0.625, 0.1406], ["Si", 0.875, 0.875, 0.1406], ["Si", 0.9966, 0.0061, 0.0948], ["Si", 0.2475, 0.2467, 0.0942], ["Si", 0.9999, 0.5028, 0.0909], ["Si", 0.2443, 0.7549, 0.0933], ["Si", 0.4974, 0.0067, 0.0917], ["Si", 0.7426, 0.2545, 0.0945], ["Si", 0.4957, 0.5058, 0.092], ["Si", 0.7481, 0.7494, 0.0917], ["Si", 0.1163, 0.3576, 0.0461], ["Si", 0.3764, 0.1401, 0.0429], ["Si", 0.1179, 0.8833, 0.0474], ["Si", 0.3625, 0.6288, 0.0442], ["Si", 0.6197, 0.3778, 0.0457], ["Si", 0.8634, 0.1248, 0.0495], ["Si", 0.6169, 0.874, 0.0449], ["Si", 0.8786, 0.6355, 0.0413], ["Si", 0.9603, 0.2592, 0.9977], ["Si", 0.267, 0.9873, 0.0036], ["Si", 0.9749, 0.796, 0.9946], ["Si", 0.2543, 0.4732, 0.0036], ["Si", 0.4744, 0.2915, 0.9936], ["Si", 0.7605, 0.9845, 0.0018], ["Si", 0.4699, 0.7777, 0.9967], ["Si", 0.7695, 0.4801, 0.002], ["N", 0.2722, 0.6795, 0.9094], ["O", 0.0453, 0.0257, 0.5237], ["O", 0.7135, 0.0638, 0.956], ["N", 0.5887, 0.8596, 0.7051], ["O", 0.3131, 0.8257, 0.4999], ["Hf", 0.4473, 0.528, 0.8207], ["Ti", 0.583, 0.1125, 0.9029], ["O", 0.3931, 0.377, 0.4789], ["N", 0.8535, 0.2167, 0.7956], ["Hf", 0.3323, 0.6112, 0.6392], ["N", 0.4387, 0.8755, 0.6339], ["N", 0.8743, 0.9038, 0.9723], ["O", 0.8918, 0.898, 0.8197], ["Ti", 0.5798, 0.2122, 0.6331], ["O", 0.5081, 0.623, 0.6675], ["O", 0.3185, 0.3542, 0.8039], ["Hf", 0.9477, 0.828, 0.7543], ["N", 0.9045, 0.6636, 0.7921], ["N", 0.1521, 0.0432, 0.658], ["O", 0.4177, 0.5012, 0.5924], ["O", 0.3316, 0.0174, 0.7119], ["N", 0.9337, 0.4744, 0.6465], ["O", 0.3667, 0.4567, 0.879], ["Hf", 0.9604, 0.347, 0.8381], ["O", 0.8226, 0.9638, 0.7343], ["Ti", 0.4395, 0.2174, 0.7864], ["O", 0.0248, 0.8654, 0.6891], ["Hf", 0.5717, 0.7957, 0.8711], ["O", 0.1575, 0.5144, 0.9619], ["O", 0.2138, 0.7435, 0.6721], ["O", 0.9343, 0.0387, 0.6147], ["O", 0.8715, 0.3768, 0.9864], ["N", 0.6423, 0.0722, 0.6628], ["Ti", 0.1239, 0.1457, 0.9132], ["O", 0.7549, 0.0217, 0.5614], ["O", 0.7464, 0.7299, 0.8733], ["O", 0.7735, 0.2377, 0.5206], ["O", 0.6055, 0.1352, 0.7797], ["O", 0.9239, 0.5986, 0.8947], ["Hf", 0.5195, 0.4515, 0.7151], ["O", 0.7354, 0.4742, 0.7111], ["O", 0.3579, 0.8755, 0.9831], ["N", 0.3896, 0.4212, 0.9781], ["O", 0.8824, 0.7009, 0.7025], ["O", 0.9931, 0.2422, 0.5695], ["Ti", 0.3473, 0.1906, 0.5784], ["N", 0.5124, 0.9639, 0.5195], ["Hf", 0.1885, 0.8539, 0.9115], ["Hf", 0.03, 0.6812, 0.6575], ["Hf", 0.1909, 0.4575, 0.7489], ["O", 0.74, 0.7274, 0.5289], ["O", 0.4228, 0.2749, 0.7275], ["Hf", 0.0617, 0.394, 0.6017], ["N", 0.8831, 0.8731, 0.4931], ["N", 0.0579, 0.0742, 0.7488], ["Ti", 0.7251, 0.9356, 0.681], ["N", 0.6215, 0.1217, 0.4704], ["Hf", 0.2543, 0.7584, 0.8117], ["O", 0.1556, 0.2952, 0.7202], ["Hf", 0.6854, 0.2779, 0.8249], ["Ti", 0.7677, 0.4332, 0.6462], ["Ti", 0.208, 0.887, 0.7085], ["Hf", 0.2643, 0.1871, 0.6811], ["Ti", 0.2394, 0.3394, 0.8637], ["O", 0.252, 0.2534, 0.9173], ["N", 0.0079, 0.4084, 0.7759], ["Hf", 0.7463, 0.022, 0.799], ["N", 0.9991, 0.7456, 0.589], ["Ti", 0.5111, 0.7751, 0.7658], ["O", 0.0425, 0.9903, 0.8897], ["Hf", 0.1519, 0.0435, 0.8097], ["Ti", 0.5696, 0.7657, 0.6416], ["Ti", 0.9136, 0.7332, 0.848], ["Ti", 0.9832, 0.2299, 0.746], ["Hf", 0.3838, 0.8727, 0.5603], ["O", 0.7332, 0.8308, 0.6278], ["N", 0.4437, 0.7294, 0.8271], ["O", 0.2529, 0.2371, 0.5237], ["O", 0.3313, 0.4926, 0.699], ["Ti", 0.5575, 0.5626, 0.568], ["O", 0.0799, 0.5736, 0.7157], ["O", 0.5271, 0.2181, 0.9495], ["O", 0.5621, 0.5334, 0.5069], ["N", 0.1384, 0.6503, 0.4929], ["O", 0.5222, 0.9597, 0.8965], ["O", 0.565, 0.5754, 0.8779], ["Hf", 0.8987, 0.5375, 0.7377], ["N", 0.1345, 0.8546, 0.769], ["O", 0.6948, 0.5329, 0.6042], ["O", 0.3542, 0.804, 0.7488], ["N", 0.2036, 0.2594, 0.6156], ["O", 0.7093, 0.5268, 0.9531], ["O", 0.6258, 0.8746, 0.8068], ["O", 0.2066, 0.0171, 0.9518], ["O", 0.5836, 0.3634, 0.6611], ["O", 0.5191, 0.7295, 0.9455], ["O", 0.9241, 0.1997, 0.6897], ["O", 0.5244, 0.725, 0.578], ["Ti", 0.1258, 0.658, 0.5598], ["O", 0.0392, 0.4881, 0.5386], ["Hf", 0.8716, 0.0405, 0.9163], ["O", 0.5207, 0.2192, 0.8558], ["Ti", 0.614, 0.0911, 0.5336], ["N", 0.4232, 0.1549, 0.6437], ["O", 0.2726, 0.7216, 0.5815], ["O", 0.1562, 0.5517, 0.6176], ["O", 0.2549, 0.9183, 0.8518], ["N", 0.7849, 0.4092, 0.8595], ["Ti", 0.9984, 0.0427, 0.6795], ["Hf", 0.8434, 0.8459, 0.5645], ["Hf", 0.1094, 0.0905, 0.5847], ["O", 0.5294, 0.2121, 0.5683], ["O", 0.5572, 0.3889, 0.7879], ["O", 0.3163, 0.1108, 0.7961], ["N", 0.9783, 0.1853, 0.9443], ["O", 0.1103, 0.4507, 0.8705], ["N", 0.289, 0.0345, 0.5737], ["N", 0.7387, 0.1006, 0.8672], ["Hf", 0.4203, 0.5666, 0.9296], ["O", 0.5302, 0.606, 0.759], ["N", 0.1073, 0.2077, 0.8484], ["Ti", 0.7526, 0.5518, 0.8932], ["O", 0.269, 0.5776, 0.7965], ["Ti", 0.4743, 0.9965, 0.6759], ["Ti", 0.1091, 0.5976, 0.911], ["Ti", 0.8415, 0.1722, 0.5754], ["O", 0.0584, 0.7522, 0.9495], ["O", 0.0911, 0.7406, 0.8594], ["O", 0.7626, 0.2718, 0.6152]]}, "definitions": "The barrier for holes is the channel's valence edge less the insulator's, and that for electrons is the insulator's conduction edge less the channel's. By our own rule, the glass's valence edge passes over one filled level for every 20 anions, which in oxides usually puts it 0.2 to 0.7 eV under the highest, and with nitrogen can put it further. Its conduction edge passes over up to as many empty levels that are spread over fewer than ten atoms.", "notes_on_the_results": {"why_null": "Most of this design's stacks have no gap, so charge can cross their interfaces and pin the line-up. The mean barriers are left null, as are those of each stack with no gap."}, "run_times": ["r²SCAN and HSE06 on the channel's crystal in our DFT code (8 atoms): 26 s on 16 vCPUs (Intel Xeon).", "melt, quench and vibrations of the glass with PET-MAD, 6 runs (104 atoms): 1,940 to 2,462 s each on 4 vCPUs (AMD EPYC).", "r²SCAN relaxation of the glass in our DFT code, 6 runs (104 atoms): 212 to 543 s each on 16 vCPUs (AMD EPYC, Intel Xeon).", "levels of the glass in our DFT code, once with HSE06 and twice with dielectric-dependent PBE0, 6 runs (104 atoms): 396 to 839 s each on 16 vCPUs (AMD EPYC, Intel Xeon).", "melt and quench of the insulator on the channel with PET-MAD, 10 runs (217 atoms): 717 to 1,630 s each on 16 vCPUs (AMD EPYC, Intel Xeon).", "r²SCAN relaxation of the stack in our DFT code, 10 runs (217 atoms): 202 to 380 s each on 16 vCPUs (Intel Xeon)."]}